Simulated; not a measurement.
{"material": "amorphous SiO₂/largely crystalline HfO₂ with an oxide layer of 75% Dy and 25% Na", "family": "dipole layers between amorphous silica and largely crystalline hafnia", "design": {"dopant": "Na", "codopant": "Dy", "share": 75}, "added_cations_1e14_per_cm2": {"Dy": 5.44, "Na": 1.81}, "method": "Learned potentials made this structure. NEP89 quenched the two films, and PET-MAD relaxed them, and then, with every mass set to 25 u, melted the middle of the stack at 5000 K, held it at 3200 K for 4.5 ps, cooled it to 1400 K in 9 ps and then to 100 K, and relaxed it. r²SCAN in our DFT code at 500 eV (PAW, Γ point, dipole correction) then relaxed it for up to 12 steps, towards 0.12 eV/Å. Atoms tagged 0 stayed where the potentials put them, and those tagged 2 moved as one body. The undoped stacks' and crystalline oxides' values were calculated beforehand in our DFT code, with the same PAW files. A threshold shift is the vacuum step of a blank, which is the same stack with a layer of HfO₂, less this stack's. The learned potential is poor for open 4f shells, so it melted Y in place of Dy, and only the DFT relaxation tells the two apart. There Dy is trivalent, with its 4f electrons held in the core, so their levels are left out of the gap.", "check_against_measurements": "This method missed its check: for six elements, differences between mean shifts were 0.32 V off, where 0.25 was allowed and predicting no change gives 0.44. That supports a large change's direction, and not its size. The other quantities are unchecked. Measured with Dy alone, in other stacks: about −0.25 V from a 1 nm cap, of which an unknown share reached the interface (Van Elshocht et al., Journal of Vacuum Science and Technology B 27, 209, 2009). No measured shift was compared for Na.", "limits": "There is no silicon channel, gate metal or fixed charge, and the layer was put at the interface by hand. The potentials have no explicit long-range electrostatics. PET-MAD's energies favour large dipoles more than r²SCAN's do, so it probably exaggerates differences between layers. The slab's free faces can set its gap. The melt's height is fixed by an assumed volume for each oxide, which the added thickness mostly repeats.", "note": "This is one small glass. Its step scatters from glass to glass by 0.6 to 1.2 V, depending on the layer, so only the mean of many is a prediction. A state's shares are as our DFT code divides it among the atoms, and another division would give other shares.", "caution": "Some of these results are doubtful; see the notes after them.", "zero_of_the_shifts": "The blank only adds HfO₂ to HfO₂, which should shift nothing, yet its vacuum step lies 0.26 ± 0.05 V from that of the stack with no layer, for an unknown cause. So the zero of these shifts is unsure by about that much, and those from the blank were mostly more negative than the measured ones.", "threshold_shift_of_all_cells_V": {"mean": -0.84, "standard_error": 0.089, "cells": 127, "mean_from_the_stack_with_no_layer": -0.579}, "r2SCAN": {"vacuum_step_hafnia_less_silica_eV": -1.385, "slab_gap_eV": 4.114, "highest_filled_state_shares": {"Si": 0.03, "O": 0.95, "Hf": 0.0, "Dy": 0.02, "Na": 0.0}, "lowest_empty_state_shares": {"Si": 0.0, "O": 0.39, "Hf": 0.61, "Dy": 0.0, "Na": 0.0}, "threshold_shift_V": -0.532, "largest_force_left_eV_per_angstrom": 0.09, "dopants": {"Dy": {"effective_coordination_number": 5.86, "oxygen_bond_angstrom": 2.271, "share_of_its_oxygens_on_Si": 0.26, "share_of_its_oxygens_on_Hf": 0.85}, "Na": {"effective_coordination_number": 4.73, "oxygen_bond_angstrom": 2.395, "share_of_its_oxygens_on_Si": 0.5, "share_of_its_oxygens_on_Hf": 0.8}}, "Si_O_Si_bridges": 43, "oxygens_on_one_Si": 10, "O_O_bonds": 0}, "structure_from_the_learned_potentials": {"cell_angstrom": [10.5, 10.5, 29.0], "elements": "Si Si O O Si O Si O O O O O Si O O O Si O O O O Si O O Si O O O O O Si O O O O O O Si O O Si O O O Si O O O O O O Si O Si O O O Si O Si Si O Si Si Si Si Si O Si O Si O O O O Hf O Hf O O Hf O O Hf Hf Hf O Hf Hf O Hf O O O O O O O O Hf Hf O O O Hf Hf O Hf O O O O O Hf O O Hf Hf O O O Hf O O O O O Hf O O O Hf Hf O O O O Hf Hf Hf O O O O O Dy Dy O O O Dy O O O Dy Dy Na Na Dy O O O", "tags": "111011001010100101001111001110011000111011100111001000000111101000000110222122221111121121111222212122212212221121122211112111211122212211212121111111111111111111", "positions_angstrom": [[1.202, 0.057, 15.47], [9.64, 4.577, 11.618], [9.844, 7.525, 10.022], [8.092, 8.083, 7.826], [0.161, 2.821, 9.207], [6.522, 7.027, 10.389], [3.524, 4.917, 7.851], [3.116, 3.634, 6.907], [1.851, 8.811, 10.019], [4.098, 6.416, 5.36], [4.097, 2.96, 11.356], [0.769, 2.7, 5.93], [0.806, 7.747, 10.788], [2.774, 8.664, 6.33], [2.64, 6.227, 7.493], [7.624, 1.559, 9.798], [5.498, 5.743, 5.992], [10.469, 4.151, 10.21], [1.29, 6.825, 5.404], [4.812, 10.078, 5.924], [5.829, 1.017, 11.664], [4.375, 4.429, 10.718], [6.798, 1.973, 17.667], [3.373, 0.427, 10.79], [6.309, 0.128, 6.118], [5.06, 5.32, 7.498], [4.461, 8.599, 10.437], [1.618, 6.366, 11.123], [3.426, 4.583, 9.41], [6.863, 2.955, 7.561], [2.055, 2.389, 6.887], [5.105, 1.844, 9.262], [9.602, 0.36, 19.966], [10.346, 6.828, 7.745], [1.585, 2.335, 8.445], [8.13, 5.674, 8.839], [1.232, 9.25, 14.582], [7.226, 0.512, 10.994], [8.501, 0.551, 11.966], [6.619, 6.899, 5.936], [9.779, 1.541, 11.766], [10.317, 1.589, 10.226], [2.001, 4.089, 12.78], [3.594, 10.123, 8.359], [2.75, 7.057, 6.099], [8.185, 5.205, 11.339], [5.931, 4.525, 10.229], [6.109, 8.456, 12.617], [6.418, 1.572, 5.359], [9.166, 7.465, 5.504], [6.946, 9.552, 10.391], [3.431, 10.082, 6.752], [10.021, 4.987, 5.993], [7.791, 7.989, 6.218], [2.642, 0.963, 6.389], [6.151, 4.342, 5.385], [6.517, 0.387, 7.703], [2.393, 5.593, 12.382], [0.471, 8.405, 12.211], [3.292, 9.554, 9.851], [4.571, 1.554, 10.769], [9.66, 3.036, 7.914], [7.157, 5.576, 10.168], [9.029, 7.041, 8.665], [10.364, 6.546, 6.134], [6.956, 3.012, 5.928], [6.589, 1.735, 8.588], [8.534, 3.008, 5.532], [9.867, 3.431, 6.339], [1.809, 0.218, 19.593], [5.976, 8.395, 11.022], [7.341, 9.453, 5.665], [6.006, 7.356, 23.635], [8.398, 9.105, 21.628], [3.198, 0.355, 23.583], [0.33, 7.502, 14.033], [5.676, 2.106, 21.824], [9.815, 0.352, 22.113], [6.005, 0.356, 23.635], [3.148, 9.107, 21.626], [0.179, 7.146, 17.988], [6.249, 7.519, 15.609], [9.539, 3.856, 19.8], [0.288, 0.408, 18.234], [10.376, 3.852, 17.513], [7.149, 9.105, 23.213], [1.304, 5.3, 18.076], [2.992, 1.929, 19.576], [4.564, 7.356, 22.108], [1.524, 2.45, 18.188], [3.176, 9.102, 19.489], [0.358, 1.234, 12.873], [9.879, 9.089, 18.022], [5.676, 5.605, 21.823], [3.148, 2.107, 21.626], [0.756, 0.352, 23.639], [3.148, 5.609, 21.626], [10.238, 0.54, 15.998], [8.446, 3.857, 23.587], [8.046, 5.562, 19.426], [1.901, 5.603, 23.213], [6.005, 3.857, 23.637], [0.426, 9.104, 21.825], [4.059, 5.928, 17.588], [7.15, 5.605, 23.214], [1.901, 2.103, 23.213], [6.792, 5.479, 17.765], [7.15, 2.105, 23.214], [0.756, 3.854, 23.641], [3.196, 3.855, 23.582], [9.624, 7.251, 19.887], [4.287, 7.456, 20.009], [8.397, 2.107, 21.629], [7.125, 8.661, 14.346], [7.13, 7.408, 19.533], [3.197, 7.356, 23.585], [9.813, 7.353, 22.114], [4.564, 3.857, 22.109], [7.054, 0.407, 19.864], [2.03, 1.34, 14.795], [3.954, 3.773, 19.778], [2.738, 2.275, 16.434], [0.425, 5.604, 21.827], [9.291, 3.478, 15.754], [0.74, 6.928, 16.019], [1.367, 3.76, 15.965], [0.425, 2.104, 21.828], [5.741, 0.318, 18.356], [9.431, 1.986, 17.972], [1.827, 7.769, 18.931], [0.757, 7.353, 23.638], [1.902, 9.102, 23.212], [9.813, 3.853, 22.114], [4.369, 0.405, 20.012], [8.446, 7.356, 23.588], [8.447, 0.354, 23.586], [9.308, 5.608, 17.751], [8.293, 9.083, 19.47], [4.565, 0.357, 22.11], [8.114, 2.194, 19.564], [5.676, 9.106, 21.823], [6.922, 3.795, 19.707], [8.397, 5.608, 21.628], [8.897, 7.751, 14.381], [2.246, 6.47, 13.776], [0.491, 3.188, 13.953], [2.913, 5.798, 19.441], [3.959, 5.53, 11.826], [10.229, 5.376, 12.903], [7.102, 9.435, 17.817], [5.76, 7.462, 17.722], [4.42, 9.296, 17.951], [4.015, 3.701, 16.045], [9.312, 3.067, 12.245], [5.384, 3.9, 17.927], [2.646, 5.592, 15.95], [8.063, 5.759, 15.721], [1.928, 10.245, 12.579], [8.272, 1.488, 16.009], [4.132, 1.754, 17.886], [1.96, 0.047, 16.931], [7.199, 0.011, 14.923]]}, "structure_after_r2SCAN": {"cell_angstrom": [10.5, 10.5, 29.0], "elements": "Si Si O O Si O Si O O O O O Si O O O Si O O O O Si O O Si O O O O O Si O O O O O O Si O O Si O O O Si O O O O O O Si O Si O O O Si O Si Si O Si Si Si Si Si O Si O Si O O O O Hf O Hf O O Hf O O Hf Hf Hf O Hf Hf O Hf O O O O O O O O Hf Hf O O O Hf Hf O Hf O O O O O Hf O O Hf Hf O O O Hf O O O O O Hf O O O Hf Hf O O O O Hf Hf Hf O O O O O Dy Dy O O O Dy O O O Dy Dy Na Na Dy O O O", "tags": "111011001010100101001111001110011000111011100111001000000111101000000110222122221111121121111222212122212212221121122211112111211122212211212121111111111111111111", "positions_angstrom": [[1.418, 0.021, 15.299], [9.653, 4.548, 11.598], [9.838, 7.546, 10.007], [8.092, 8.083, 7.826], [0.163, 2.808, 9.197], [6.51, 6.994, 10.382], [3.524, 4.917, 7.851], [3.116, 3.634, 6.907], [1.861, 8.827, 9.976], [4.098, 6.416, 5.36], [4.18, 2.944, 11.385], [0.769, 2.7, 5.93], [0.82, 7.756, 10.728], [2.774, 8.664, 6.33], [2.64, 6.227, 7.493], [7.632, 1.555, 9.79], [5.498, 5.743, 5.992], [10.466, 4.136, 10.188], [1.29, 6.825, 5.404], [4.812, 10.078, 5.924], [5.854, 0.958, 11.648], [4.422, 4.387, 10.681], [7.034, 1.933, 17.495], [3.386, 0.425, 10.781], [6.309, 0.128, 6.118], [5.06, 5.32, 7.498], [4.48, 8.601, 10.425], [1.638, 6.373, 11.014], [3.442, 4.522, 9.396], [6.863, 2.955, 7.561], [2.055, 2.389, 6.887], [5.109, 1.835, 9.263], [9.857, 0.311, 19.783], [10.346, 6.828, 7.745], [1.585, 2.335, 8.445], [8.13, 5.674, 8.839], [1.392, 9.191, 14.453], [7.248, 0.474, 10.959], [8.517, 0.511, 11.94], [6.619, 6.899, 5.936], [9.786, 1.51, 11.74], [10.32, 1.565, 10.201], [2.012, 4.048, 12.514], [3.594, 10.123, 8.359], [2.75, 7.057, 6.099], [8.2, 5.188, 11.336], [5.972, 4.477, 10.187], [6.179, 8.466, 12.576], [6.418, 1.572, 5.359], [9.166, 7.465, 5.504], [6.976, 9.525, 10.328], [3.431, 10.082, 6.752], [10.021, 4.987, 5.993], [7.791, 7.989, 6.218], [2.642, 0.963, 6.389], [6.151, 4.342, 5.385], [6.517, 0.387, 7.703], [2.429, 5.568, 12.232], [0.503, 8.399, 12.154], [3.311, 9.553, 9.841], [4.601, 1.532, 10.775], [9.66, 3.036, 7.914], [7.169, 5.557, 10.163], [9.029, 7.041, 8.665], [10.364, 6.546, 6.134], [6.956, 3.012, 5.928], [6.589, 1.735, 8.588], [8.534, 3.008, 5.532], [9.867, 3.431, 6.339], [2.069, 0.165, 19.399], [6.002, 8.386, 10.99], [7.341, 9.453, 5.665], [6.276, 7.301, 23.443], [8.668, 9.05, 21.435], [3.468, 0.3, 23.39], [0.433, 7.45, 13.949], [5.947, 2.051, 21.632], [10.085, 0.297, 21.921], [6.275, 0.301, 23.443], [3.418, 9.052, 21.433], [0.419, 7.105, 17.84], [6.364, 7.48, 15.498], [9.8, 3.796, 19.606], [0.53, 0.375, 18.06], [10.61, 3.808, 17.359], [7.419, 9.05, 23.02], [1.558, 5.248, 17.884], [3.253, 1.868, 19.376], [4.834, 7.301, 21.916], [1.767, 2.399, 18.012], [3.428, 9.053, 19.302], [0.373, 1.196, 12.84], [10.128, 9.047, 17.84], [5.947, 5.55, 21.631], [3.418, 2.052, 21.434], [1.026, 0.297, 23.446], [3.418, 5.554, 21.434], [10.476, 0.555, 15.838], [8.716, 3.802, 23.395], [8.286, 5.5, 19.249], [2.171, 5.548, 23.021], [6.275, 3.802, 23.444], [0.696, 9.049, 21.633], [4.306, 5.84, 17.426], [7.421, 5.55, 23.021], [2.171, 2.048, 23.021], [7.035, 5.424, 17.599], [7.42, 2.05, 23.021], [1.026, 3.799, 23.449], [3.466, 3.8, 23.389], [9.892, 7.209, 19.718], [4.556, 7.404, 19.801], [8.668, 2.052, 21.436], [7.247, 8.635, 14.274], [7.398, 7.341, 19.385], [3.468, 7.301, 23.392], [10.083, 7.298, 21.921], [4.835, 3.802, 21.917], [7.301, 0.35, 19.669], [2.265, 1.272, 14.59], [4.212, 3.714, 19.576], [2.97, 2.222, 16.228], [0.696, 5.548, 21.634], [9.508, 3.464, 15.609], [0.936, 6.886, 15.885], [1.593, 3.705, 15.791], [0.695, 2.049, 21.636], [5.993, 0.252, 18.146], [9.654, 1.934, 17.794], [2.094, 7.713, 18.736], [1.027, 7.298, 23.446], [2.172, 9.047, 23.02], [10.084, 3.798, 21.922], [4.636, 0.353, 19.815], [8.717, 7.301, 23.396], [8.717, 0.299, 23.394], [9.553, 5.563, 17.593], [8.544, 9.029, 19.284], [4.835, 0.302, 21.918], [8.345, 2.135, 19.385], [5.946, 9.051, 21.63], [7.17, 3.74, 19.538], [8.668, 5.553, 21.436], [9.019, 7.722, 14.338], [2.315, 6.388, 13.651], [0.62, 3.167, 13.844], [3.165, 5.743, 19.261], [4.011, 5.536, 11.738], [10.269, 5.343, 12.873], [7.34, 9.339, 17.662], [5.966, 7.388, 17.624], [4.644, 9.25, 17.754], [4.233, 3.653, 15.863], [9.332, 3.037, 12.223], [5.612, 3.848, 17.734], [2.852, 5.545, 15.808], [8.24, 5.71, 15.563], [1.95, 10.231, 12.474], [8.483, 1.469, 15.841], [4.368, 1.687, 17.675], [2.19, -0.004, 16.748], [7.307, -0.023, 14.887]]}, "notes_on_the_results": {"known_limit": "Where our DFT code holds a lanthanide's 4f shell in the core, it uses pslibrary's PAW files with an added f projector. That projector was set by agreement with VASP, so a repeat in VASP isn't wholly independent. "}, "run_times": ["melt and quench of 2 cells with the learned potential PET-MAD, 64 runs (162 atoms): 2,286 to 7,151 s each on 4 vCPUs (AMD EPYC, Intel Xeon).", "r²SCAN relaxation in our DFT code, 127 runs (162 atoms): 120 to 1,140 s each on 16 vCPUs (AMD EPYC, Intel Xeon).", "HSE06 single point in our DFT code, 4 runs (162 atoms): 818 to 1,476 s each on 16 vCPUs (Intel Xeon)."]}